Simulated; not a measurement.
{"material": "amorphous SiO₂/largely crystalline HfO₂ with an oxide layer of Tl, at 10.9×10¹⁴ cations/cm²", "family": "thinner and thicker dipole layers between amorphous silica and largely crystalline hafnia", "design": {"dopant": "Tl", "codopant": null, "share": 50, "cations": 12}, "added_cations_1e14_per_cm2": {"Tl": 10.88}, "method": "Learned potentials made this structure. NEP89 quenched the two films, and PET-MAD relaxed them, and then, with every mass set to 25 u, melted the middle of the stack at 5000 K, held it at 3200 K for 4.5 ps, cooled it to 1400 K in 9 ps and then to 100 K, and relaxed it. r²SCAN at 500 eV (PAW, Γ point, dipole correction) then relaxed it for up to 12 steps, towards 0.12 eV/Å. Atoms tagged 0 stayed where the potentials put them, and those tagged 2 moved as one body. The undoped stacks' and crystalline oxides' values were calculated beforehand in the DFT code, with the same PAW files. A threshold shift is the vacuum step of a blank, which is the same stack with a layer of HfO₂, less this stack's. The blank's layer has as many cations as this one. What HSE06 adds to the blank is taken from a blank with eight. No cell was tested for whether bonds still join the silica to the hafnia.", "check_against_measurements": "At this dose the method failed its check. With La, Al and Y, mean shifts from the blank were 0.37 V off, where predicting no shift gives 0.29, though the three came out in the measured order. From the stack with no layer, which wasn't the check's zero, they were 0.20 V off. The measured values were interpolated or scaled from other doses, and the other elements and quantities are unchecked at this one. No measured shift was compared for Tl.", "limits": "There is no silicon channel, gate metal or fixed charge, and the layer was put at the interface by hand. The potentials have no explicit long-range electrostatics. PET-MAD's energies favour large dipoles more than r²SCAN's do, so it probably exaggerates differences between layers. The slab's free faces can set its gap. The melt's height is fixed by an assumed volume for each oxide, which the added thickness mostly repeats.", "note": "This is one small glass. Its step scatters from glass to glass by 0.6 to 1.2 V, depending on the layer, so only the mean of many is a prediction. A state's shares are as the DFT code divides it among the atoms, and another division would give other shares.", "zero_of_the_shifts": "The blank only adds HfO₂ to HfO₂, which should shift nothing, yet its vacuum step lies 0.41 ± 0.05 V from that of the stack with no layer, for an unknown cause. So the zero of these shifts is unsure by about that much, and those from the blank were mostly more negative than the measured ones.", "threshold_shift_of_all_cells_V": {"mean": -1.462, "standard_error": 0.076, "cells": 119, "mean_from_the_stack_with_no_layer": -1.042}, "r2SCAN": {"vacuum_step_hafnia_less_silica_eV": -0.72, "slab_gap_eV": 2.915, "highest_filled_state_shares": {"O": 0.53, "Si": 0.01, "Hf": 0.02, "Tl": 0.44}, "lowest_empty_state_shares": {"O": 0.27, "Si": 0.01, "Hf": 0.03, "Tl": 0.69}, "threshold_shift_V": -0.536, "largest_force_left_eV_per_angstrom": 0.248, "dopants": {"Tl": {"effective_coordination_number": 2.63, "oxygen_bond_angstrom": 2.545, "share_of_its_oxygens_on_Si": 0.4, "share_of_its_oxygens_on_Hf": 0.6}}, "Si_O_Si_bridges": 47, "oxygens_on_one_Si": 3, "O_O_bonds": 0}, "HSE06_on_that_structure": {"vacuum_step_hafnia_less_silica_eV": -0.793, "slab_gap_eV": 3.421}, "structure_from_the_learned_potentials": {"cell_angstrom": [10.5, 10.5, 31.0], "elements": "O Si Si O O Si Si O O Si O O Si O O O O O Si O O O O O O O O O Si O O Si O O O Si Si O O O Si O O O Si O O Si O O Si Si Si O Si O O O O Si O O Si Si Si O Si Si O O O O Hf Hf O Hf Hf O O O Hf Hf O O O O O O O O O O Hf O O O Hf Hf Hf O O O O O O Hf O Hf O O O O O O O O O Hf Hf Hf O O O Hf O O O Hf O O Hf Hf Hf O O Hf O O Hf O O Hf O Hf Tl Tl Tl O O Tl Tl Tl O O Tl Tl O Tl Tl Tl Tl O", "tags": "100010111110100100110000101010101110111100001000010111000110101000100110121112112212122212122221121221112221121211222221211111121211212222111122111111111111111111", "positions_angstrom": [[10.167, 0.152, 10.179], [2.773, 7.508, 6.381], [5.548, 6.995, 7.185], [3.584, 1.217, 8.126], [2.529, 1.861, 10.261], [3.217, 6.475, 8.892], [10.363, 4.965, 10.898], [2.652, 2.699, 12.626], [4.14, 10.192, 10.337], [4.575, 9.894, 11.886], [8.218, 2.532, 9.483], [2.497, 7.604, 7.981], [2.291, 1.122, 13.184], [8.548, 8.969, 6.223], [0.393, 4.509, 6.96], [0.13, 8.674, 12.946], [6.854, 7.806, 7.697], [10.115, 5.268, 9.323], [3.855, 1.13, 9.676], [4.3, 8.334, 12.143], [9.142, 8.653, 8.794], [6.147, 5.694, 6.424], [2.276, 0.732, 5.994], [8.913, 0.657, 7.76], [1.268, 4.167, 10.995], [10.33, 0.14, 5.616], [1.055, 0.461, 12.361], [8.212, 4.478, 7.667], [0.03, 9.822, 11.662], [4.796, 1.503, 5.844], [9.12, 4.048, 11.445], [2.027, 4.667, 6.914], [3.036, 6.738, 10.46], [8.85, 10.089, 12.199], [5.188, 1.992, 10.058], [0.05, 9.358, 9.214], [5.294, 3.593, 9.848], [3.697, 0.309, 12.877], [6.163, 10.156, 12.212], [2.142, 6.93, 12.969], [6.69, 4.342, 7.124], [7.545, 0.778, 5.5], [4.416, 7.71, 6.229], [2.776, 3.269, 6.504], [7.545, 0.296, 11.584], [5.593, 3.934, 8.266], [2.401, 5.958, 5.946], [9.656, 5.201, 7.775], [9.346, 6.672, 7.164], [7.593, 1.901, 11.957], [8.824, 0.057, 6.228], [2.573, 3.247, 11.081], [0.499, 7.109, 13.133], [0.716, 8.633, 10.526], [1.202, 10.078, 6.321], [2.55, 5.073, 8.402], [4.798, 6.534, 8.546], [10.359, 6.225, 11.882], [3.887, 4.082, 10.517], [6.364, 1.635, 6.257], [6.569, 4.081, 10.763], [6.475, 1.238, 7.839], [7.913, 3.124, 10.951], [3.366, 1.736, 6.611], [7.773, 1.135, 8.822], [0.888, 9.844, 7.912], [3.461, 6.931, 12.021], [8.456, 7.984, 7.489], [6.737, 3.186, 6.012], [4.462, 5.832, 12.625], [7.37, 0.101, 9.987], [1.851, 8.677, 5.728], [4.64, 3.37, 21.258], [4.626, 2.219, 25.074], [10.105, 1.112, 17.93], [7.99, 3.301, 21.38], [9.873, 5.582, 19.877], [2.875, 1.071, 25.498], [4.694, 5.068, 19.967], [8.028, 9.669, 19.66], [2.873, 10.137, 23.971], [6.379, 10.135, 23.969], [2.874, 4.708, 21.828], [4.626, 3.472, 23.492], [3.194, 7.657, 20.651], [6.378, 8.762, 25.439], [9.876, 8.761, 25.45], [8.137, 8.724, 23.488], [6.266, 2.169, 21.633], [2.874, 6.323, 25.5], [6.423, 10.026, 21.815], [4.626, 0.748, 23.684], [9.874, 4.881, 23.975], [8.126, 6.0, 23.68], [6.377, 1.07, 25.497], [2.862, 9.879, 21.885], [7.976, 8.653, 21.406], [4.626, 7.47, 25.071], [2.683, 5.825, 19.992], [1.118, 8.724, 23.488], [8.128, 3.474, 23.491], [8.501, 6.938, 20.551], [6.385, 7.148, 18.468], [4.922, 9.91, 19.644], [1.125, 0.751, 23.682], [2.872, 4.883, 23.978], [4.624, 5.997, 23.685], [1.265, 3.17, 21.429], [6.469, 4.693, 21.833], [6.377, 3.512, 25.446], [9.847, 9.533, 21.746], [8.128, 0.751, 23.679], [0.949, 9.695, 19.624], [0.039, 6.59, 14.574], [1.125, 3.472, 23.495], [2.872, 8.763, 25.439], [6.376, 6.322, 25.498], [8.128, 2.218, 25.073], [6.376, 4.884, 23.974], [6.559, 6.029, 20.093], [4.627, 8.722, 23.488], [8.592, 8.544, 16.785], [6.134, 7.521, 21.355], [6.321, 0.89, 19.91], [5.714, 9.042, 16.238], [8.188, 1.814, 20.0], [9.819, 4.41, 21.764], [8.127, 7.47, 25.07], [0.825, 6.849, 20.566], [9.872, 3.51, 25.449], [9.799, 0.431, 19.696], [1.288, 8.706, 21.263], [1.122, 7.471, 25.072], [2.982, 2.223, 21.092], [9.873, 6.318, 25.5], [9.876, 10.132, 23.973], [9.876, 1.067, 25.5], [1.123, 5.998, 23.684], [4.607, 8.916, 21.321], [7.999, 4.542, 19.719], [10.022, 5.887, 17.947], [6.979, 8.986, 17.751], [2.876, 3.512, 25.45], [1.125, 2.217, 25.077], [5.04, 0.771, 15.866], [8.539, 5.878, 16.028], [4.028, 7.33, 16.253], [0.076, 1.712, 21.003], [2.049, 1.243, 14.748], [7.972, 8.647, 14.377], [0.505, 8.053, 17.024], [6.681, 6.551, 11.898], [2.819, 5.753, 18.058], [5.105, 2.436, 19.418], [1.152, 4.196, 17.125], [4.903, 4.086, 17.602], [1.123, 4.339, 19.775], [3.131, 4.618, 14.32], [8.243, 2.447, 17.355], [2.831, 0.893, 18.85], [10.364, 0.573, 15.341], [6.727, 0.572, 17.9]]}, "structure_after_r2SCAN": {"cell_angstrom": [10.5, 10.5, 31.0], "elements": "O Si Si O O Si Si O O Si O O Si O O O O O Si O O O O O O O O O Si O O Si O O O Si Si O O O Si O O O Si O O Si O O Si Si Si O Si O O O O Si O O Si Si Si O Si Si O O O O Hf Hf O Hf Hf O O O Hf Hf O O O O O O O O O O Hf O O O Hf Hf Hf O O O O O O Hf O Hf O O O O O O O O O Hf Hf Hf O O O Hf O O O Hf O O Hf Hf Hf O O Hf O O Hf O O Hf O Hf Tl Tl Tl O O Tl Tl Tl O O Tl Tl O Tl Tl Tl Tl O", "tags": "100010111110100100110000101010101110111100001000010111000110101000100110121112112212122212122221121221112221121211222221211111121211212222111122111111111111111111", "positions_angstrom": [[10.209, 0.15, 10.184], [2.773, 7.508, 6.381], [5.548, 6.995, 7.185], [3.584, 1.217, 8.126], [2.574, 1.79, 10.293], [3.217, 6.475, 8.892], [10.389, 4.922, 10.881], [2.643, 2.711, 12.648], [4.23, 10.143, 10.276], [4.632, 9.895, 11.847], [8.218, 2.529, 9.481], [2.497, 7.604, 7.981], [2.366, 1.112, 13.167], [8.548, 8.969, 6.223], [0.393, 4.509, 6.96], [0.271, 8.606, 12.902], [6.854, 7.806, 7.697], [10.115, 5.268, 9.323], [3.892, 1.094, 9.667], [4.26, 8.378, 12.163], [9.142, 8.653, 8.794], [6.147, 5.694, 6.424], [2.276, 0.732, 5.994], [8.913, 0.657, 7.76], [1.245, 4.057, 10.911], [10.33, 0.14, 5.616], [1.146, 0.417, 12.336], [8.212, 4.478, 7.667], [0.114, 9.785, 11.651], [4.796, 1.503, 5.844], [9.121, 4.048, 11.444], [2.027, 4.667, 6.914], [3.053, 6.737, 10.454], [8.923, 10.021, 12.188], [5.219, 1.968, 10.045], [0.05, 9.358, 9.214], [5.296, 3.57, 9.848], [3.811, 0.416, 12.768], [6.229, 10.102, 12.177], [2.28, 6.787, 12.973], [6.69, 4.342, 7.124], [7.545, 0.778, 5.5], [4.416, 7.71, 6.229], [2.776, 3.269, 6.504], [7.619, 0.252, 11.584], [5.593, 3.934, 8.266], [2.401, 5.958, 5.946], [9.656, 5.201, 7.775], [9.346, 6.672, 7.164], [7.65, 1.864, 11.955], [8.824, 0.057, 6.228], [2.566, 3.19, 11.089], [0.653, 7.033, 13.088], [0.747, 8.612, 10.484], [1.202, 10.078, 6.321], [2.55, 5.073, 8.402], [4.798, 6.534, 8.546], [10.469, 6.192, 11.838], [3.886, 4.034, 10.528], [6.364, 1.635, 6.257], [6.563, 4.042, 10.786], [6.475, 1.238, 7.839], [7.924, 3.11, 10.956], [3.366, 1.736, 6.611], [7.773, 1.135, 8.822], [0.888, 9.844, 7.912], [3.563, 6.908, 11.997], [8.456, 7.984, 7.489], [6.737, 3.186, 6.012], [4.762, 5.914, 12.381], [7.42, 0.084, 9.983], [1.851, 8.677, 5.728], [5.071, 3.149, 20.86], [5.121, 2.043, 24.646], [10.702, 1.052, 17.716], [8.574, 3.037, 20.944], [10.365, 5.434, 19.467], [3.37, 0.895, 25.07], [5.15, 4.819, 19.546], [8.551, 9.495, 19.252], [3.368, 9.961, 23.542], [6.873, 9.959, 23.541], [3.318, 4.54, 21.402], [5.12, 3.296, 23.064], [3.662, 7.458, 20.275], [6.872, 8.586, 25.011], [10.371, 8.586, 25.022], [8.631, 8.548, 23.059], [6.769, 1.994, 21.19], [3.368, 6.148, 25.071], [6.893, 9.849, 21.385], [5.12, 0.572, 23.255], [10.368, 4.706, 23.547], [8.62, 5.824, 23.251], [6.871, 0.894, 25.069], [3.406, 9.699, 21.461], [8.454, 8.465, 20.976], [5.12, 7.294, 24.642], [3.147, 5.666, 19.536], [1.612, 8.548, 23.059], [8.623, 3.298, 23.062], [8.966, 6.757, 20.124], [6.792, 6.846, 18.088], [5.61, 9.477, 19.139], [1.619, 0.575, 23.253], [3.367, 4.707, 23.549], [5.119, 5.821, 23.256], [1.691, 3.044, 21.017], [6.971, 4.481, 21.423], [6.872, 3.336, 25.017], [10.329, 9.396, 21.327], [8.622, 0.575, 23.25], [1.493, 9.741, 19.35], [0.098, 6.542, 14.505], [1.619, 3.297, 23.066], [3.366, 8.587, 25.01], [6.87, 6.146, 25.069], [8.622, 2.042, 24.644], [6.87, 4.708, 23.546], [7.052, 5.778, 19.748], [5.121, 8.546, 23.059], [8.655, 8.265, 16.342], [6.633, 7.308, 20.974], [6.732, 0.689, 19.511], [5.762, 8.814, 16.018], [8.543, 1.635, 19.433], [10.317, 4.383, 21.372], [8.622, 7.294, 24.642], [1.297, 6.755, 20.044], [10.366, 3.334, 25.02], [10.213, 0.312, 19.426], [1.809, 8.559, 20.859], [1.617, 7.295, 24.643], [3.347, 2.041, 20.746], [10.367, 6.142, 25.071], [10.37, 9.956, 23.544], [10.37, 0.891, 25.072], [1.618, 5.822, 23.255], [5.11, 8.68, 20.899], [8.523, 4.322, 19.321], [10.399, 5.731, 17.509], [7.109, 8.793, 17.452], [3.37, 3.337, 25.022], [1.619, 2.041, 24.648], [5.452, 0.592, 15.552], [8.468, 5.64, 16.116], [4.693, 6.741, 15.709], [0.111, 1.811, 20.783], [2.166, 1.119, 14.732], [8.145, 8.088, 14.036], [0.611, 7.926, 16.555], [6.746, 6.836, 11.186], [3.293, 5.71, 17.618], [5.416, 2.136, 19.062], [1.596, 4.484, 16.238], [5.251, 3.724, 17.251], [1.597, 4.195, 19.34], [4.838, 3.926, 13.706], [8.671, 2.283, 17.008], [2.991, 0.725, 18.11], [10.494, 0.357, 15.222], [7.114, 0.386, 17.467]]}, "run_times": ["melt and quench of 2 cells with the learned potential PET-MAD, 64 runs (162 atoms): 2,665 to 5,609 s each on 4 vCPUs (AMD EPYC, Intel Xeon).", "r²SCAN relaxation, 119 runs (162 atoms): 107 to 829 s each on 16 vCPUs (AMD EPYC, Intel Xeon).", "HSE06 single point, 4 runs (162 atoms): 426 to 900 s each on 16 vCPUs (AMD EPYC, Intel Xeon)."]}